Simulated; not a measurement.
{"series": "A metal's adatom takes a ligand from the terrace and desorbs (the metal and its face: Ru on Ru(0001); the atoms of that element that it already has: 1; its other ligands, which are O atoms: 2; the atoms of that element on the cell's terrace: 1)", "what_changes": "the element that it takes", "about": "These values are gathered from the members' own records, and the series may have further members that aren't given here. A pair of members is compared in the methods that have both. The methods disagree on it if two put it in opposite orders, each by more than any stated margin, and it's otherwise too close to tell if one is within that margin. Signs are counted likewise. A percentage is null where the mean size is within the margin. Agreement between methods doesn't show that they're right.", "quantities": [{"quantity": "the reaction energy of the ligand's uptake, to the lowest adsorbed product found, in eV", "methods_and_checks": ["Plane-wave PAW DFT on slabs in the DFT code, with no zero-point terms. A learned potential proposed the structures, r²SCAN+rVV10 converged them, and any other method is a single point on those. This sort of step hasn't been checked against measurements. In a related check of 14 measured bonds of H, O, Cl and I atoms to metals, r²SCAN+rVV10 overbound by a mean 12% (28% in the four with a halogen), where RPBE erred by 5%. RPBE has no dispersion term, so can put a state that dispersion binds, as it does a large adsorbed molecule, far too high. The methods' agreement is therefore also counted without it."], "members": [{"member": "F", "note": "Its own record lists a doubt. It counts from a form of the surface 0.28 eV below the prepared one. r²SCAN+rVV10 chose that product, and in rev-vdW-DF2 and RPBE the path's end is lower.", "r²SCAN+rVV10": 0.5}, {"member": "Cl", "note": "Its own record lists a doubt.", "r²SCAN+rVV10": 0.34, "rev-vdW-DF2": 0.37, "RPBE": 0.52}]}, {"quantity": "the desorption energy of the lowest adsorbed product found, in eV", "methods_and_checks": ["Plane-wave PAW DFT on slabs in the DFT code, with no zero-point terms. A learned potential proposed the structures, r²SCAN+rVV10 converged them, and any other method is a single point on those. This sort of step hasn't been checked against measurements. In a related check of 14 measured bonds of H, O, Cl and I atoms to metals, r²SCAN+rVV10 overbound by a mean 12% (28% in the four with a halogen), where RPBE erred by 5%. RPBE has no dispersion term, so can put a state that dispersion binds, as it does a large adsorbed molecule, far too high. The methods' agreement is therefore also counted without it."], "members": [{"member": "F", "note": "Its own record lists a doubt. r²SCAN+rVV10 chose that product, and in rev-vdW-DF2 and RPBE the path's end is lower.", "r²SCAN+rVV10": 5.29, "rev-vdW-DF2": 4.57, "RPBE": 2.85}, {"member": "Cl", "note": "Its own record lists a doubt.", "r²SCAN+rVV10": 6.21, "rev-vdW-DF2": 5.5, "RPBE": 3.5}], "agreement": {"margin": 0.03, "all methods but RPBE": {"on_each_member's_sign": {"agree": 2, "disagree": 0}, "on_each_pair's_order": {"agree": 1, "disagree": 0}}, "all methods": {"on_each_member's_sign": {"agree": 2, "disagree": 0}, "on_each_pair's_order": {"agree": 1, "disagree": 0}}, "rev-vdW-DF2 against r²SCAN+rVV10": {"on_each_member's_sign": {"agree": 2, "disagree": 0}, "on_each_pair's_order": {"agree": 1, "disagree": 0}, "mean_difference": -0.715, "mean_absolute_difference_as_percent_of_the_mean_size": 12.4, "mean_absolute_difference_in_changes_between_members_as_percent_of_their_mean_size": 1.1}, "RPBE against r²SCAN+rVV10": {"on_each_member's_sign": {"agree": 2, "disagree": 0}, "on_each_pair's_order": {"agree": 1, "disagree": 0}, "mean_difference": -2.58, "mean_absolute_difference_as_percent_of_the_mean_size": 44.8, "mean_absolute_difference_in_changes_between_members_as_percent_of_their_mean_size": 29.3}}}, {"quantity": "the reaction energy, to the product in the gas, in eV", "methods_and_checks": ["Plane-wave PAW DFT on slabs in the DFT code, with no zero-point terms. A learned potential proposed the structures, r²SCAN+rVV10 converged them, and any other method is a single point on those. This sort of step hasn't been checked against measurements. In a related check of 14 measured bonds of H, O, Cl and I atoms to metals, r²SCAN+rVV10 overbound by a mean 12% (28% in the four with a halogen), where RPBE erred by 5%. RPBE has no dispersion term, so can put a state that dispersion binds, as it does a large adsorbed molecule, far too high. The methods' agreement is therefore also counted without it."], "members": [{"member": "F", "note": "Its own record lists a doubt. It counts from a form of the surface 0.28 eV below the prepared one.", "r²SCAN+rVV10": 5.79, "rev-vdW-DF2": 5.18, "RPBE": 3.54}, {"member": "Cl", "note": "Its own record lists a doubt.", "r²SCAN+rVV10": 6.54, "rev-vdW-DF2": 5.88, "RPBE": 4.01}], "agreement": {"margin": 0.03, "all methods but RPBE": {"on_each_member's_sign": {"agree": 2, "disagree": 0}, "on_each_pair's_order": {"agree": 1, "disagree": 0}}, "all methods": {"on_each_member's_sign": {"agree": 2, "disagree": 0}, "on_each_pair's_order": {"agree": 1, "disagree": 0}}, "rev-vdW-DF2 against r²SCAN+rVV10": {"on_each_member's_sign": {"agree": 2, "disagree": 0}, "on_each_pair's_order": {"agree": 1, "disagree": 0}, "mean_difference": -0.635, "mean_absolute_difference_as_percent_of_the_mean_size": 10.3, "mean_absolute_difference_in_changes_between_members_as_percent_of_their_mean_size": 6.7}, "RPBE against r²SCAN+rVV10": {"on_each_member's_sign": {"agree": 2, "disagree": 0}, "on_each_pair's_order": {"agree": 1, "disagree": 0}, "mean_difference": -2.39, "mean_absolute_difference_as_percent_of_the_mean_size": 38.8, "mean_absolute_difference_in_changes_between_members_as_percent_of_their_mean_size": 37.3}}}]}